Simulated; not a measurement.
{"formula": "Sr3Si2As4", "space_group": "C2/c", "property": "point defect", "of": {"defect": "Se on As's site", "site": ["As", "8f", 0.245, 0.4334, 0.2523]}, "method": {"name": "DD-RSH-CAM supercell at one k-point, with the atoms held where r²SCAN+rVV10 left them after a search in PBEsol, and corrected for its size", "program": "VASP 6.6.1, with our DFT code for the band gap and the permittivities, and pydefect 0.10.1 for the correction", "known_error": "Seventeen donors' levels were 0.19 eV from measured ones on average, but the six deeper than 0.1 eV were 0.4 off and the worst 1.7."}, "notes": ["Charges from +1 to −1 were calculated, in a supercell of 54 atoms whose images lie 10.5 Å apart. There, at one mean-value k-point, away from Γ, VASP relaxed eleven defect structures with PBEsol, and then, with r²SCAN+rVV10, the best at each charge that the defect held. A relaxation stops, often at its first step in the second functional, once it is predicted to gain under 4 meV more in the first or 8 meV in the second, and that gain is counted. One that runs out of steps may have up to 50 meV left. The size correction (after Kumagai and Oba) uses a static permittivity of 13.2 to 15.1 by axis. Of two sites it is on the one that is lowest at a charge of +1, by 0.43 eV in PBEsol. Its other charges were started only there, and on another site its levels may differ.", "Only the nearest neighbours are listed, so longer bonds may be left out.", "A shallow level's depth isn't the hybrid's own, since the model takes its mass and permittivity from the study in r²SCAN.", "The remaining notes are on the crystal's structure and ground state.", "The gap in r²SCAN+rVV10 is typically 20 to 30% too narrow, by our tests."], "structure": {"cell": {"a": 9.197, "b": 16.824, "c": 7.373, "beta": 122.49}, "sites": [["Sr", "4e", 0, 0.0582, 0.25], ["Sr", "4e", 0, 0.5655, 0.25], ["Sr", "4e", 0, 0.8136, 0.25], ["Si", "8f", 0.1514, 0.3209, 0.3441], ["As", "8f", 0.245, 0.4334, 0.2523], ["As", "8f", 0.2467, 0.1968, 0.2816]], "relaxed_in": "r²SCAN+rVV10", "starting_structure": "a measured one from the Crystallography Open Database"}, "values": {"host_band_gap_eV": 1.59, "stable_charges": [1, 0], "transition_levels": [{"charges": "+1/0", "above_valence_band_eV": 1.56, "below_conduction_band_eV": 0.03, "kind": "shallow donor"}]}, "ground_state": {"method": "r²SCAN+rVV10", "program": "our DFT code", "energy_above_hull_meV_per_atom": 0, "magnetic_order": "none"}, "notes_on_the_results": {"notes": ["VASP then ran DD-RSH-CAM on three of the defect's structures and on the perfect cell, with the atoms held. Those are the states that were stable in r²SCAN or might become so, and the hybrid hasn't tested any other charge. The valence-band top is the perfect cell's highest level, moved by r²SCAN's step from its k-point to the true top, and the gap of 1.6 eV is DD-RSH-CAM's by our DFT code. DD-RSH-CAM's share of exact exchange falls from 100% at short range to 12% at long range, which is the inverse of the crystal's electronic permittivity, and is half way between at 0.4 Å.", "As the Fermi level rises through the gap, the defect's charge goes from +1 to 0. (+1/0) is shallow: no deeper state of its electron was found, and a hydrogen-like model with a calculated band mass of 0.41 free-electron masses binds it by roughly 0.027 eV. No negative state was found to be stable in the gap (though the crossing (+1/−1) lies only 0.21 eV inside the conduction band).", "Counting from the valence-band top, the study from r²SCAN+rVV10's energies, in HSE06's gap of 1.5 eV, has (+1/0) shallow, about 0.027 eV from the conduction-band bottom by a hydrogen-like model.", "At a charge of +1, it has 1 Si at 2.39 Å, where As had 1 Si at 2.33 Å.", "In DD-RSH-CAM some of the charge is in a band at a charge of 0, so that state is left out.", "At a charge of −1 the extra electrons spread widely from each of the search's usual starting structures that settled in PBEsol, whose conduction band lies too low. So three distorted starting structures were relaxed again at a k-point where that band lies 0.11 eV higher. The lowest structure that kept those electrons localised was relaxed in r²SCAN+rVV10 at the usual k-point, and kept them there too.", "These further numbers aren't settled. A state at a charge of 0 isn't counted, since some of the charge is in a band. If it is counted, then by DD-RSH-CAM's own states, at +1, 0 and −1, (+1/0) lies 0.17 eV inside the conduction band. The energy of so spread an electron depends on the cell. At its one k-point, the perfect crystal's lowest empty level lies 0.51 eV above the conduction-band bottom, and the electron gains up to 0.19 eV by exchange with itself."]}, "run_times": {"this_property": ["Our DFT code, r²SCAN DFPT permittivity and Born charges with their ground state (18 atoms, 48 k-points, further k-points of its own for the field's response): 6 s on one H100 GPU.", "Our DFT code, RPA@r²SCAN dielectric matrix at one q-point with its ground state (18 atoms, 3 k-points, 2,007 empty bands, 150 eV screening cutoff): 2.0 min on 16 vCPUs (AMD EPYC).", "Our DFT code, DD-RSH-CAM single point (18 atoms, 36 k-points): 2.6 min on 32 vCPUs (AMD EPYC).", "Our DFT code, DD-RSH-CAM's screened stand-in single point with band energies (18 atoms, 36 k-points, bands at 6 k-points): 3.5 min on 32 vCPUs (AMD EPYC).", "Our DFT code, r²SCAN single point (18 atoms, 3×3×3 k-mesh): 10 s on 4 vCPUs (AMD EPYC).", "Our DFT code, r²SCAN single point (18 atoms, 90 k-points): 10 s on 16 vCPUs (AMD EPYC).", "Our DFT code, r²SCAN single point with band energies (18 atoms, 3×3×3 k-mesh, bands at 66 k-points): 15 s on 16 vCPUs (AMD EPYC).", "Our DFT code, r²SCAN single point with band energies, 2 runs (18 atoms): 11 s (3×3×3 k-mesh, bands at 5 k-points) and 20 s (40 k-points, bands at 4 k-points) on 4 vCPUs (AMD EPYC).", "Our DFT code, HSE06 single point with band energies (18 atoms, 36 k-points, bands at 5 k-points): 3.0 min on 32 vCPUs (AMD EPYC).", "Our DFT code, r²SCAN DFPT Γ-point phonons, permittivity and Born charges with their ground state (18 atoms, 48 k-points, further k-points of its own for the field's response): 3.0 min on 16 vCPUs (AMD EPYC).", "pydefect, finite-size charge corrections, 13 runs: 2 to 5 s each on 4 vCPUs, summing to 44 s.", "Its runs, timed or not, include those on the perfect crystal, and the semilocal search for the defect's structures."]}}